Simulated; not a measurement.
{"formula": "Ba3Sb4", "space_group": "Fdd2", "property": "Mössbauer parameters", "of": {"nucleus": "121Sb"}, "method": {"name": "r²SCAN+rVV10", "program": "dft", "known_error": "In our tests its isomer shifts missed 16 measured ones by 0.5 mm/s on average, and its quadrupole couplings missed 83 measured ones of various elements, three of them Sb's, by 10% in the median."}, "notes": ["The parameters are for atoms at rest. Velocities are for the γ ray of 37.13 keV. The coupling is eQVzz, for the ground level's tabulated quadrupole moment Q of −543 mb (Stone, IAEA, INDC(NDS)-0833, 2021). A site's number counts its element's sites in the structure's order.", "The isomer shift is against InSb, from the density at the nucleus by a straight line that is fitted to the measured shifts of 16 sites. In our tests that line put InSb itself at +0.47 mm/s, and not at zero. How well it ranks similar crystals hasn't been tested.", "Spin–orbit coupling is left out, which can move the gradients at and beside Sb. In our tests it moved some heavy elements' by next to nothing, and Bi's in Bi₂Se₃ by over half.", "The remaining notes are on the crystal's structure and ground state.", "Without spin–orbit coupling, a narrow gap in r²SCAN+rVV10 of a compound of Sb, Te, Hg or Tl can be too wide as well as too narrow."], "structure": {"cell": {"a": 16.561, "b": 20.052, "c": 6.666}, "sites": [["Ba", "8a", 0, 0, 0], ["Ba", "16b", 0.0033, 0.1664, 0.47], ["Sb", "16b", 0.0837, 0.3311, 0.4737], ["Sb", "16b", 0.0881, 0.496, 0.0035]], "relaxed_in": "r²SCAN+rVV10", "starting_structure": "a calculated one, made by putting other elements into a structure from the Materials Project or the Crystallography Open Database and relaxing it with the learned potential PET-OMat"}, "values": {"sites": {"Sb1": {"isomer_shift_mm_per_s": 0.18, "quadrupole_coupling_mm_per_s": -18.71, "Vzz_1e21_V_per_m2": 42.7, "asymmetry": 0.13, "Vzz_axis": "towards a neighbouring Sb"}, "Sb2": {"isomer_shift_mm_per_s": -0.53, "quadrupole_coupling_mm_per_s": 17.47, "Vzz_1e21_V_per_m2": -39.8, "asymmetry": 0.46, "Vzz_axis": "at 90° to its shortest bond (to Sb)"}}, "mean_isomer_shift_mm_per_s": -0.17}, "ground_state": {"method": "r²SCAN+rVV10", "program": "dft", "energy_above_hull_meV_per_atom": 0, "magnetic_order": "none"}, "notes_on_the_results": {"notes": ["By Löwdin's projections, Sb1's valence shell holds 1.59 s and 3.75 p electrons, of which the p orbital along the axis of Vzz holds 0.93 electrons, and the two across it 1.41 each on average; Sb2's valence shell holds 1.60 s and 3.48 p electrons, of which the p orbital along the axis of Vzz holds 1.45 electrons, and the two across it 1.01 each on average. These counts move charge from anions to cations, so they compare only between sites with like neighbours, and to about 0.03 electron. In our tests such counts followed large changes of a gradient, but not always those of about 10%. In a few test crystals an s electron was worth about −19 mm/s of shift, and a p electron +1."]}, "run_times": {"this_property": ["r²SCAN+rVV10 single point with electric field gradients (14 atoms, 81 k-points): 22 s on 16 vCPUs (AMD EPYC).", "r²SCAN+rVV10 single point (14 atoms, 81 k-points): 28 s on 16 vCPUs (AMD EPYC).", "Together these used 13 vCPU-minutes."]}}